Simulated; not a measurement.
{"formula": "Sr2Pd3ZnGe4", "space_group": "P-4m2", "property": "Bader charges", "method": {"name": "r²SCAN, with Bader's analysis of the density", "program": "our DFT code", "known_error": "In our tests on over 100 crystals, our DFT code's and VASP's mean charges of an element differed by 0.01 e in the median, and by about 0.3 e at most, in perchlorates, where our DFT code's match a calculation with all the electrons."}, "notes": ["Sites are numbered by element in the order of the structure's list, and are given only where an element's atoms differ by 0.05 e or more.", "A Bader charge is not an oxidation state: in a salt it's usually smaller, and in an alloy it also counts how the atoms share the space.", "Our own script averages the atoms' charges, and gives any maximum of the density on a bond between two like atoms of a non-metal or metalloid to those atoms.", "Electrons between the atoms, as in an electride, count as an atom's unless the density has a maximum there."], "values": {"mean_charges_e": {"Sr": 1.4, "Pd": -0.75, "Zn": 0.13, "Ge": -0.17}, "charges_of_unlike_sites_e": {"Pd1": -0.64, "Pd2": -0.8, "Ge1": 0.05, "Ge2": 0.03, "Ge3": -0.38}, "mean_basin_volumes_Å3": {"Sr": 18.2, "Pd": 21.8, "Zn": 16.2, "Ge": 20.1}}, "structure": {"cell": {"a": 4.374, "c": 10.367}, "sites": [["Sr", "2g", 0, 0.5, 0.2504], ["Pd", "1a", 0, 0, 0], ["Pd", "2g", 0, 0.5, 0.6239], ["Zn", "1b", 0.5, 0.5, 0], ["Ge", "1c", 0.5, 0.5, 0.5], ["Ge", "1d", 0, 0, 0.5], ["Ge", "2g", 0, 0.5, 0.8687]], "relaxed_in": "r²SCAN", "starting_structure": "a calculated one from the Alexandria database"}, "ground_state": {"method": "r²SCAN", "program": "our DFT code", "energy_above_hull_meV_per_atom": 33, "magnetic_order": "none"}, "run_times": {"this_property": ["Our DFT code, r²SCAN single point with Bader charges (10 atoms, 432 k-points): 36 s on 4 vCPUs (AMD EPYC)."]}}